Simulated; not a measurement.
{"formula": "TiPdGe", "space_group": "Pnma", "property": "Seebeck coefficient against doping and temperature", "of": {"carriers": "holes"}, "method": {"name": "Boltzmann equation at a constant relaxation time, on r²SCAN's bands with spin–orbit coupling", "program": "The DFT code and BoltzTraP2 26.3.1", "known_error": "In our tests on six undoped semimetals at 300 K, it had the wrong sign in four, and missed the measured coefficients by 9 to 177 μV/K. In later tests with the DFT code on ScAs and WSi₂, whose bands overlap by over 1 eV, it had the right signs, and missed their small coefficients by up to 7 μV/K. Our only test on a doped crystal whose bands overlap by over 0.1 eV in r²SCAN was Cu₃SbSe₄, which is really a semiconductor, and there it missed measured coefficients by up to 340 μV/K."}, "notes": ["BoltzTraP2 interpolated the bands from 547 k-points that symmetry leaves distinct, and misses further points near the edges by about 4 meV.", "Each mass is that of one parabolic band with as many holes and the same conductivity or Seebeck coefficient. Those are of the holes alone, and count the undoped crystal's own among them.", "The values without an axis are for grains of all orientations side by side.", "While one sign of carrier conducts, the coefficient depends on how the relaxation time changes with energy, and not on its length. The second set of values has scattering in proportion to the density of states, which in doped crystals missed measurements by more, nearly always falling short, and sometimes had the wrong sign. Among undoped semimetals it had the measured sign in CoSi, NbP, NbAs, TaAs and ScAs, but on r²SCAN's bands not in Fe₂VAl.", "Doping only moves the Fermi level in the static crystal's bands, which is crude at 10²¹ per cm³. Phonon drag and polarons are left out, and whether the crystal can be so doped or so heated isn't calculated."], "caution": "Some of these results are doubtful; see the notes after them.", "structure": {"cell": {"a": 6.395, "b": 3.844, "c": 7.551}, "sites": [["Ti", "4c", 0.0346, 0.25, 0.1832], ["Pd", "4c", 0.1431, 0.25, 0.5616], ["Ge", "4c", 0.2429, 0.25, 0.876]], "relaxed_in": "r²SCAN", "starting_structure": "a calculated one from the Materials Project"}, "values": {"net_doping_per_cm3": [1e+18, 1e+19, 1e+20, 1e+21], "seebeck_coefficient_microvolt_per_K": {"300 K": [21, 24, 51, 70], "600 K": [18, 19, 32, 85], "900 K": [16, 16, 22, 66]}, "seebeck_coefficient_with_scattering_by_density_of_states_microvolt_per_K": {"300 K": [-28, -28, -26, 2], "600 K": [-24, -24, -25, -14], "900 K": [-12, -12, -13, -13]}, "seebeck_coefficient_by_axis_microvolt_per_K": {"a": {"300 K": [62, 64, 83, 73], "600 K": [58, 59, 71, 96], "900 K": [42, 43, 49, 81]}, "b": {"300 K": [-7, -4, 20, 68], "600 K": [-3, -2, 10, 85], "900 K": [15, 16, 22, 74]}, "c": {"300 K": [23, 27, 58, 68], "600 K": [11, 12, 25, 74], "900 K": [-7, -6, 0, 43]}}, "conductivity_over_relaxation_time_1e18_per_ohm_m_s": {"300 K": [13, 13, 14, 34], "600 K": [21, 21, 21, 31], "900 K": [29, 29, 29, 34]}, "conductivity_over_relaxation_time_by_axis_1e18_per_ohm_m_s": {"a": {"300 K": [10, 11, 12, 34], "600 K": [17, 17, 17, 30], "900 K": [24, 24, 24, 30]}, "b": {"300 K": [16, 16, 16, 32], "600 K": [25, 25, 25, 33], "900 K": [35, 35, 35, 40]}, "c": {"300 K": [12, 12, 13, 35], "600 K": [20, 20, 21, 30], "900 K": [28, 28, 28, 31]}}, "undoped_seebeck_coefficient_microvolt_per_K": {"300 K": 21, "600 K": 18, "900 K": 15}, "undoped_seebeck_coefficient_with_scattering_by_density_of_states_microvolt_per_K": {"300 K": -28, "600 K": -24, "900 K": -12}, "undoped_seebeck_coefficient_by_axis_microvolt_per_K": {"a": {"300 K": 61, "600 K": 58, "900 K": 42}, "b": {"300 K": -7, "600 K": -3, "900 K": 15}, "c": {"300 K": 23, "600 K": 11, "900 K": -7}}, "undoped_conductivity_over_relaxation_time_1e18_per_ohm_m_s": {"300 K": 13, "600 K": 21, "900 K": 29}, "undoped_conductivity_over_relaxation_time_by_axis_1e18_per_ohm_m_s": {"a": {"300 K": 10, "600 K": 17, "900 K": 24}, "b": {"300 K": 16, "600 K": 25, "900 K": 35}, "c": {"300 K": 12, "600 K": 20, "900 K": 28}}, "undoped_carriers_of_each_sign_per_cm3": {"300 K": 1.2e+20, "600 K": 3e+20, "900 K": 6.3e+20}, "fermi_level_below_the_valence_band_top_eV": {"300 K": [0.07, 0.07, 0.09, 0.17], "600 K": [0.05, 0.05, 0.06, 0.14], "900 K": [0.05, 0.05, 0.06, 0.12]}, "conductivity_mass_in_electron_masses": {"300 K": [0.52, 0.52, 0.56, 0.86], "600 K": [0.87, 0.88, 0.89, 1.1], "900 K": [1.3, 1.3, 1.3, 1.4]}, "seebeck_mass_in_electron_masses": {"300 K": [1.8, 1.9, 2.1, 2.6], "600 K": [2.4, 2.4, 2.4, 2.5], "900 K": [2.5, 2.5, 2.5, 2.5]}, "highest_power_factor_over_relaxation_time_1e10_W_per_m_K2_s": {"300 K": 18, "600 K": 22, "900 K": 15}, "doping_at_that_power_factor_per_cm3": {"300 K": 7e+20, "600 K": 1e+21, "900 K": 1e+21}, "seebeck_coefficient_at_that_power_factor_microvolt_per_K": {"300 K": 81, "600 K": 85, "900 K": 66}, "overlap_of_these_bands_eV": 0.13}, "ground_state": {"method": "r²SCAN", "program": "dft", "energy_above_hull_meV_per_atom": 0, "magnetic_order": "none"}, "notes_on_the_results": {"notes": ["The undoped crystal's own electrons and holes change the coefficient by 10 μV/K or more up to 10²⁰ per cm³ at 300 K, up to 10²¹ at 600 K and up to 10²¹ at 900 K, and the second set's often at heavier doping and lower temperature too. Those values hang on the overlap, and on giving electrons and holes the same relaxation time. HSE06 gives these bands no gap.", "The bands have an overlap of 0.13 eV, against an overlap of 0.16 eV without spin–orbit coupling. A narrow gap or an overlap can change much with the method, and these results with it.", "Within 0.3 eV of their top, the valence bands have maxima at a point near k = (0.35, 0, 0) (2 valleys), at a point near k = (0, 0, 0.33) (2 valleys, 0.05 eV lower) and at a point near k = (0.33, 0.17, 0.29) (8 valleys, 0.09 eV lower). Here k is in the reciprocal axes of the conventional cell. Valleys with a barrier of under 15 meV between them count as one.", "If the real crystal has a gap, even HSE06 may leave it too narrow or closed, since the structure was relaxed without one, which can move the bonds that set it.", "The undoped values hang on the overlap, and the coefficient above all on the assumption that electrons and holes have the same relaxation time. At 300, 600 and 900 K the two sets disagree even in its sign, so the bands alone don't settle it.", "The highest power factor is sought among the dopings of 10¹⁷ to 10²¹ per cm³ that give the coefficient the carriers' own sign, and leave the Fermi level within 0.5 eV of the overlap. At 600 and 900 K it is still rising at one of those limits. At 300, 600 and 900 K its coefficient is under 100 μV/K in size, so the carriers' own conduction of heat would leave a poor thermoelectric.", "The remaining notes are on the crystal's structure and ground state.", "The ground state's bands, in r²SCAN, touch or overlap only slightly, and that functional can close a real gap."]}, "run_times": {"this_property": ["r²SCAN+SOC single point with band energies, 5 runs (12 atoms, 280 k-points): from 41 s (bands at 82 k-points) to 66 s (bands at 196 k-points) on 16 vCPUs (AMD EPYC), summing to 4.4 min.", "BoltzTraP2, band interpolation and Boltzmann transport (12 atoms, 16 bands, 547 irreducible k-points): 20 s on 4 vCPUs (AMD EPYC).", "BoltzTraP2, band interpolation and search for valleys (12 atoms, 16 bands, 547 irreducible k-points): 13 s on 4 vCPUs (AMD EPYC).", "Together these used 72 vCPU-minutes."]}}